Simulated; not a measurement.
{"film": "amorphous In–Ga–Zn oxide (In:Ga:Zn = 4:1:1)", "defect": "one added H", "method": "Plane-wave PAW DFT in VASP 6.6.1, with the potentials In_d, Ga_d_GW, Zn, O and H, at 450 eV, in a periodic amorphous cell of about 72 metal atoms, made self-consistent at the one k-point (¼, ¼, ¼). Each run begins with a rough one in PBEsol, which in a charged cell gives a BRMIX warning, as it starts from neutral atoms. Every run is a single point at a structure that r²SCAN relaxed in our DFT code, in a cell that a learned potential had quenched. A defect's structure is a minimum from a search about one site. It needn't be the lowest there, nor its charge the stable one. The cell has one defect for about 100 O, and a uniform background cancels any charge. Its O are matched to the perfect film's by the least movement, which also names any vacant site, and a distance from the defect is from the nearest of that site and its H. r²SCAN and LAK are meta-GGAs, and HSE06 is a screened hybrid. A shift is a core electron's binding energy, as XPS sees it, less its element's mean in the perfect cell. An initial-state shift has no hole, and is that of the depth of r²SCAN's 1s level, for the metals too. A shift with the hole comes from the cost in total energy of taking an electron from one atom's O 1s, In 3d, Ga 2p or Zn 2p shell and out of the cell, while the valence electrons relax, without spin, and the atoms and the other core electrons are held. That cost less the 1s level's depth is set against its mean over eight O, or two atoms of that metal, drawn at random from the perfect cell, and the difference is added to the initial-state shift. A defect's cell is aligned with the perfect one on the levels of the half of the atoms that lie furthest from the defect. The atoms described are any hydroxyl's O, the nearest metal to any H on metal and, where electrons are trapped, the nearby metal or pair of metals whose spheres gain most s electrons in r²SCAN. Beside an H, those must also match the metals that hold the electrons in our DFT code. If that leaves no O or no metal, the most changed one is added, which is that within 4 Å whose 1s level the defect moves most, up or down. In, Ga and Zn count as bonded to O within 2.65, 2.35 and 2.5 Å, and to H within 2.45, 2.2 and 2.25, and H to O within 1.3.", "film's_making": "The film is modelled by 7 cubic, periodic and stoichiometric cells of 174 atoms, with no surface and no hydrogen of their own. A learned potential cooled each from a melt, at 10 K/ps from 1,900 to 700 K, at no pressure. 1 more of this film's cells was dropped for beginning to crystallise. r²SCAN relaxed the cells to zero pressure, though a cube keeps a shear stress of about 1 GPa, and aged them: it put a vacancy (neutral, and +2) or a proton at each O, or a hydride beside each metal atom, relaxed, undid that and relaxed again, and kept any form that was over 0.04 eV lower with no O–O or metal–metal bond. A wider search can still find lower ones. A sputtered or ALD film isn't made so, and its structure may differ.", "known_errors": "An initial-state shift can have the wrong sign beside a defect: in our first 450 or so defects, r²SCAN's hole added 0.4 to 1.0 eV at a hydroxyl, and took 0.3 to 1.0 eV from a metal with trapped electrons, 0.2 ± 0.1 from a hydride's metal and 0.1 ± 0.2 from an O beside a vacancy. Beside a charged defect that was alone, with no free carriers, the shifts would be roughly 0.2 eV higher for each positive charge and lower for each negative one, which can be 100% of them, and that isn't added. The few drawn atoms leave the zero of the shifts with a hole unsure by about 0.04 eV, or 8% of a shift of 0.5 eV. In five defects' cells, a cutoff of 600 eV or four k-points moved r²SCAN's shifts by at most 0.01 eV, or 2% of their mean size. Between gases, such shifts were within about 5% of those of PySCF with all electrons, though each metal had only two or three gases. No larger cell was tried, and no second code has repeated a film.", "lab_check": "Against hydroxyls' measured O 1s shifts in eight crystalline hydroxides and oxyhydroxides, r²SCAN's were 14% (0.16 eV) off on average, mostly too small, which passes our bar of 25%. LAK's and HSE06's were 12% off. In amorphous InGaZnO₄, ZnGa₂O₄ and ZnAl₂O₄, seven separations of O 1s from a metal's line, less the same in that metal's own oxide, were 92% (0.23 eV) off in r²SCAN, which misses that bar, though the sources themselves scatter by 0.1 to 0.3 eV. The shifts of metal–metal bonds in GaSe and InSe had the right sign and were 33% too small, but are too few for a test. No shift at a vacancy or a hydride was checked.", "series": "XPS shifts: added H atoms in amorphous In–Ga–Zn oxide (In:Ga:Zn = 4:1:1)", "cell": {"name": "cell 3, site 166", "atoms_with_no_defect": "In48 Ga12 Zn12 O102", "side_Å": 13.18, "film's_density_g/cm³": 6.37}, "charge": "−1", "hydrogen_is": "a hydroxyl", "atoms_within_4_Å_of_the_defect_or_described_below,_by_their_numbers_in_this_cell,_xyz_in_Å": "H 174: 0.00 0.00 0.00; O 166: -0.98 0.10 0.12; O 139: 1.67 -0.21 -0.02; Ga 54: -1.51 1.67 -0.98; O 92: 0.15 -1.34 -2.14; O 118: 0.08 2.52 -0.30; In 20: -1.80 -1.45 -1.26; In 6: 1.03 1.97 1.52; Ga 50: 1.85 -1.48 -1.43; O 91: -1.88 0.40 -2.46; In 13: 2.21 -1.59 1.55; In 8: -1.13 -1.80 2.36; O 86: -1.66 -2.70 0.40; O 78: 1.85 0.22 2.61; O 108: -2.35 -0.13 2.62; Zn 69: -3.34 0.19 1.13; O 171: -3.12 1.90 0.02; In 2: 3.57 0.92 -0.38; O 109: 0.67 -2.83 2.35; In 3: -0.03 0.20 -3.74; O 81: -3.72 -0.76 -0.58; O 103: 2.63 -2.84 -0.21; In 27: -0.64 2.94 3.47", "about_this_form": ["Its H is bonded as at charge +1, and metals nearby trap the two further electrons. Except in Ga-rich films with no In, such forms nearly always lie over their site's form at +1 in HSE06, even with the Fermi level at the conduction edge.", "The film doesn't go back once this defect is undone, so its changes include a lasting rearrangement."], "atoms": [{"line": "O 1s of atom 166", "is": "a hydroxyl's O", "neighbours_(and_how_many_O_each_metal_has)": "Ga at 1.99 Å (5 O), In at 2.23 Å (6 O); H at 0.992 Å", "from_the_defect_Å": 0.99, "in_the_perfect_film": "Ga at 2.00 Å (5 O), Zn at 2.07 Å (5 O), In at 2.27 Å (6 O), In at 2.30 Å (6 O)", "moved_from_there_Å": 0.4, "initial-state_shift_in_r²SCAN_eV": 0.04, "of_which_the_change_from_the_perfect_film_eV": 0.49, "shift_with_the_hole_eV": {"r²SCAN": 0.71, "LAK": 0.82, "HSE06": 0.69}}, {"line": "In 3d of atom 6", "is": "a metal with a share of the trapped electrons", "neighbours": "O at 2.13, 2.18 and 2.21 Å; nearest metal In at 2.74 Å", "from_the_defect_Å": 2.69, "in_the_perfect_film": "O at 2.07, 2.15, 2.15, 2.19, 2.30 and 2.33 Å; nearest metal Zn at 3.11 Å", "moved_from_there_Å": 0.85, "s_electrons_gained_in_r²SCAN": 0.17, "initial-state_shift_in_r²SCAN_eV": 0.55, "of_which_the_change_from_the_perfect_film_eV": 0.7, "shift_with_the_hole_eV": {"r²SCAN": -0.08, "LAK": -0.08, "HSE06": -0.09}}, {"line": "In 3d of atom 27", "is": "a metal with a share of the trapped electrons", "neighbours": "O at 2.10, 2.16, 2.23 and 2.34 Å; nearest metal In at 2.74 Å", "from_the_defect_Å": 4.59, "in_the_perfect_film": "O at 2.06, 2.08, 2.13, 2.23, 2.30 and 2.43 Å; nearest metal Ga at 2.99 Å", "moved_from_there_Å": 1.1, "s_electrons_gained_in_r²SCAN": 0.12, "initial-state_shift_in_r²SCAN_eV": 0.27, "of_which_the_change_from_the_perfect_film_eV": -0.02, "shift_with_the_hole_eV": {"r²SCAN": -0.32, "LAK": -0.36, "HSE06": -0.35}}], "other_atoms_within_4_Å": {"columns": "the atom (and its neighbours), its distance from the defect in Å, its initial-state shift in r²SCAN, and the change in that from the perfect film, in eV", "rows": ["O 139 (In2Ga, was In3Ga) 1.68 -0.13 -0.11", "Ga 54 (5 O) 2.46 -0.04 0.08", "O 92 (In3Ga) 2.53 -0.10 0.01", "O 118 (In2Ga) 2.54 0.11 0.04", "In 20 (6 O) 2.63 -0.43 -0.02", "Ga 50 (5 O) 2.77 0.10 0.18", "O 91 (In3Ga) 3.12 -0.22 -0.13", "In 13 (6 O, was 5 O) 3.14 0.07 0.00", "In 8 (5 O) 3.18 -0.31 -0.50", "O 86 (In2Ga) 3.20 -0.50 -0.08", "O 78 (In3Zn) 3.21 0.03 -0.10", "O 108 (InGaZn, was In2GaZn) 3.52 -0.34 -0.90", "Zn 69 (4 O, was 5 O) 3.53 -0.21 -0.28", "O 171 (In2GaZn) 3.66 0.26 -0.02", "In 2 (5 O) 3.70 0.25 0.25", "O 109 (In3) 3.74 -0.05 0.44", "In 3 (6 O) 3.74 0.13 0.16", "O 81 (In2Zn2) 3.84 0.06 0.14", "O 103 (In3Ga) 3.88 0.30 0.33"]}, "initial-state_shifts_in_r²SCAN_of_the_cell's_101_O_other_than_a_hydroxyl's": {"mean_change_from_the_perfect_film_of_the_11_within_4_Å_eV": -0.03, "greatest_eV": {"here": 1.01, "at_the_same_sites_in_the_perfect_film": 0.9}, "number_over_+0.8_eV": {"here": 2, "at_the_same_sites_in_the_perfect_film": 2}}, "rough_addition_to_the_shifts_beside_the_defect_if_it_were_alone,_with_no_background_or_free_carriers,_as_a_point_charge_in_the_film's_calculated_static_permittivity_eV": -0.18, "mean_seconds_for_one_hole_on_16_vCPUs,_with_the_last_two_starting_from_r²SCAN's_orbitals": {"the start in PBEsol": 305, "r²SCAN": 459, "LAK": 599, "HSE06": 3071}, "run_times": ["r²SCAN ground state, with core levels and field gradients, in VASP, 2 runs (174 to 175 atoms): 561 to 565 s each on 16 vCPUs (AMD EPYC, Intel Xeon).", "single points with a core hole in r²SCAN, then LAK, then HSE06, in VASP, 3 runs (175 atoms): 3,403 to 5,141 s each on 16 vCPUs (AMD EPYC).", "LAK ground state, with core levels and field gradients, in VASP (175 atoms): 759 s on 16 vCPUs (Intel Xeon).", "HSE06 ground state, with core levels and field gradients, in VASP (175 atoms): 2,681 s on 16 vCPUs (AMD EPYC)."]}